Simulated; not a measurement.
{"formula": "AgTeO3", "space_group": "P2_1/m", "property": "infrared spectrum", "method": {"name": "r²SCAN, from the harmonic vibrations at Γ and the Born charges", "program": "dft", "known_error": "In our tests of r²SCAN on 200 measured infrared and Raman lines of 41 crystals, half of the frequencies were within 1.6% and nine in ten within 7%, soft ones worst, but no intensity was compared with a measurement."}, "notes": ["By symmetry, the optical modes are 14Ag + 10Bg, seen in Raman spectra alone; and 15Au + 18Bu, seen in infrared spectra alone.", "Only a few kinds of bond are examined in naming a mode's motion, so it may also stretch others.", "The lines are at their harmonic, transverse frequencies. Stability away from Γ wasn't calculated. Intensities are areas, averaged over directions and for a mole of the formula as it's written. A relative one has the largest as 100, and is null where symmetry forbids the line. Brackets give the direction of the field that is absorbed. Only the main shares of the kinetic energy are given.", "The values leave out spin–orbit coupling.", "The remaining notes are on the crystal's structure and ground state.", "r²SCAN puts Cu's and Ag's filled d levels too high, so such a compound's gap is typically 0.8 to 1.5 eV too narrow, and can close."], "caution": "Some of these results are doubtful; see the notes after them.", "structure": {"cell": {"a": 5.484, "b": 7.414, "c": 6.94, "beta": 101.42}, "sites": [["Ag", "2a", 0, 0, 0], ["Ag", "2e", 0.4301, 0.25, 0.1775], ["Te", "2c", 0, 0, 0.5], ["Te", "2e", 0.5171, 0.25, 0.6816], ["O", "2e", 0.6614, 0.25, 0.9448], ["O", "2e", 0.9021, 0.25, 0.4367], ["O", "4f", 0.2271, 0.0108, 0.3253], ["O", "4f", 0.2626, 0.0639, 0.7224]], "relaxed_in": "r²SCAN", "starting_structure": "a calculated one from the Materials Project"}, "values": {"infrared_active_lines": 33, "strongest_line_cm-1": 608, "its_intensity_km_per_mol": 454, "total_intensity_km_per_mol": 3804, "highest_polar_longitudinal_frequency_cm-1": 765, "lines": [{"frequency_cm-1": 16, "symmetry": "Bu (⊥ b)", "relative_intensity": 0, "raman_active": false, "kinetic_energy": "Ag 88%"}, {"frequency_cm-1": 29, "symmetry": "Au (∥ b)", "relative_intensity": 3, "raman_active": false, "kinetic_energy": "Ag 76%, Te 17%"}, {"frequency_cm-1": 47, "symmetry": "Au (∥ b)", "relative_intensity": 0, "raman_active": false, "kinetic_energy": "Ag 94%"}, {"frequency_cm-1": 53, "symmetry": "Ag", "relative_intensity": null, "raman_active": true, "kinetic_energy": "Ag 99%"}, {"frequency_cm-1": 54, "symmetry": "Bg", "relative_intensity": null, "raman_active": true, "kinetic_energy": "Ag 90%"}, {"frequency_cm-1": 54, "symmetry": "Bu (⊥ b)", "relative_intensity": 2, "raman_active": false, "kinetic_energy": "Ag 84%"}, {"frequency_cm-1": 62, "symmetry": "Bu (⊥ b)", "relative_intensity": 2, "raman_active": false, "kinetic_energy": "Ag 90%"}, {"frequency_cm-1": 65, "symmetry": "Au (∥ b)", "relative_intensity": 3, "raman_active": false, "kinetic_energy": "Ag 86%"}, {"frequency_cm-1": 81, "symmetry": "Ag", "relative_intensity": null, "raman_active": true, "kinetic_energy": "Ag 67%, Te 26%"}, {"frequency_cm-1": 89, "symmetry": "Au (∥ b)", "relative_intensity": 0, "raman_active": false, "kinetic_energy": "Ag 59%, Te 23%, O 17%"}, {"frequency_cm-1": 101, "symmetry": "Bu (⊥ b)", "relative_intensity": 2, "raman_active": false, "kinetic_energy": "Ag 72%, Te 19%"}, {"frequency_cm-1": 106, "symmetry": "Au (∥ b)", "relative_intensity": 17, "raman_active": false, "kinetic_energy": "Te 79%"}, {"frequency_cm-1": 107, "symmetry": "Ag", "relative_intensity": null, "raman_active": true, "kinetic_energy": "Te 46%, O 41%"}, {"frequency_cm-1": 124, "symmetry": "Bg", "relative_intensity": null, "raman_active": true, "kinetic_energy": "Te 52%, O 39%"}, {"frequency_cm-1": 143, "symmetry": "Ag", "relative_intensity": null, "raman_active": true, "kinetic_energy": "Te 59%, O 38%"}, {"frequency_cm-1": 148, "symmetry": "Au (∥ b)", "relative_intensity": 6, "raman_active": false, "kinetic_energy": "O 59%, Te 41%"}, {"frequency_cm-1": 151, "symmetry": "Bu (⊥ b)", "relative_intensity": 7, "raman_active": false, "kinetic_energy": "Ag 64%, Te 20%, O 16%"}, {"frequency_cm-1": 159, "symmetry": "Bu (⊥ b)", "relative_intensity": 29, "raman_active": false, "kinetic_energy": "Te 71%, O 19%"}, {"frequency_cm-1": 164, "symmetry": "Bg", "relative_intensity": null, "raman_active": true, "kinetic_energy": "O 81%, Te 18%"}, {"frequency_cm-1": 180, "symmetry": "Bu (⊥ b)", "relative_intensity": 37, "raman_active": false, "kinetic_energy": "Te 63%, O 32%"}, {"frequency_cm-1": 184, "symmetry": "Ag", "relative_intensity": null, "raman_active": true, "kinetic_energy": "O 64%, Te 25%"}, {"frequency_cm-1": 187, "symmetry": "Au (∥ b)", "relative_intensity": 6, "raman_active": false, "kinetic_energy": "Te 40%, Ag 32%, O 28%"}, {"frequency_cm-1": 209, "symmetry": "Ag", "relative_intensity": null, "raman_active": true, "kinetic_energy": "O 73%, Te 23%"}, {"frequency_cm-1": 236, "symmetry": "Au (∥ b)", "relative_intensity": 95, "raman_active": false, "kinetic_energy": "O 66%, Te 34%"}, {"frequency_cm-1": 243, "symmetry": "Bu (⊥ b)", "relative_intensity": 5, "raman_active": false, "kinetic_energy": "Te 53%, O 46%"}, {"frequency_cm-1": 250, "symmetry": "Bg", "relative_intensity": null, "raman_active": true, "kinetic_energy": "O 90%"}, {"frequency_cm-1": 266, "symmetry": "Au (∥ b)", "relative_intensity": 3, "raman_active": false, "kinetic_energy": "O 62%, Te 38%"}, {"frequency_cm-1": 277, "symmetry": "Ag", "relative_intensity": null, "raman_active": true, "kinetic_energy": "O 98%"}, {"frequency_cm-1": 284, "symmetry": "Bu (⊥ b)", "relative_intensity": 11, "raman_active": false, "kinetic_energy": "O 93%"}, {"frequency_cm-1": 291, "symmetry": "Au (∥ b)", "relative_intensity": 72, "raman_active": false, "kinetic_energy": "O 84%, Te 15%"}, {"frequency_cm-1": 305, "symmetry": "Bg", "relative_intensity": null, "raman_active": true, "kinetic_energy": "O 94%"}, {"frequency_cm-1": 315, "symmetry": "Bu (⊥ b)", "relative_intensity": 37, "raman_active": false, "kinetic_energy": "O 71%, Te 24%"}, {"frequency_cm-1": 327, "symmetry": "Ag", "relative_intensity": null, "raman_active": true, "kinetic_energy": "O 93%"}, {"frequency_cm-1": 333, "symmetry": "Bu (⊥ b)", "relative_intensity": 33, "raman_active": false, "kinetic_energy": "O 92%"}, {"frequency_cm-1": 337, "symmetry": "Bg", "relative_intensity": null, "raman_active": true, "kinetic_energy": "O 99%"}, {"frequency_cm-1": 348, "symmetry": "Au (∥ b)", "relative_intensity": 6, "raman_active": false, "kinetic_energy": "O 86%"}, {"frequency_cm-1": 352, "symmetry": "Bu (⊥ b)", "relative_intensity": 26, "raman_active": false, "kinetic_energy": "O 90%"}, {"frequency_cm-1": 386, "symmetry": "Ag", "relative_intensity": null, "raman_active": true, "kinetic_energy": "O 100%"}, {"frequency_cm-1": 388, "symmetry": "Bu (⊥ b)", "relative_intensity": 54, "raman_active": false, "kinetic_energy": "O 57%, Te 43%"}, {"frequency_cm-1": 406, "symmetry": "Bu (⊥ b)", "relative_intensity": 17, "raman_active": false, "kinetic_energy": "O 82%, Te 18%"}, {"frequency_cm-1": 412, "symmetry": "Ag", "relative_intensity": null, "raman_active": true, "kinetic_energy": "O 100%"}, {"frequency_cm-1": 462, "symmetry": "Bg", "relative_intensity": null, "raman_active": true, "kinetic_energy": "O 97%", "motion": "stretches Te–O"}, {"frequency_cm-1": 482, "symmetry": "Au (∥ b)", "relative_intensity": 38, "raman_active": false, "kinetic_energy": "O 82%, Te 18%", "motion": "stretches Te–O"}, {"frequency_cm-1": 496, "symmetry": "Ag", "relative_intensity": null, "raman_active": true, "kinetic_energy": "O 96%"}, {"frequency_cm-1": 513, "symmetry": "Bu (⊥ b)", "relative_intensity": 41, "raman_active": false, "kinetic_energy": "O 78%, Te 22%", "motion": "stretches Te–O"}, {"frequency_cm-1": 552, "symmetry": "Bg", "relative_intensity": null, "raman_active": true, "kinetic_energy": "O 100%", "motion": "stretches Te–O"}, {"frequency_cm-1": 557, "symmetry": "Ag", "relative_intensity": null, "raman_active": true, "kinetic_energy": "O 100%", "motion": "stretches Te–O"}, {"frequency_cm-1": 574, "symmetry": "Au (∥ b)", "relative_intensity": 58, "raman_active": false, "kinetic_energy": "O 93%", "motion": "stretches Te–O"}, {"frequency_cm-1": 578, "symmetry": "Bg", "relative_intensity": null, "raman_active": true, "kinetic_energy": "O 99%", "motion": "stretches Te–O"}, {"frequency_cm-1": 608, "symmetry": "Bu (⊥ b)", "relative_intensity": 100, "raman_active": false, "kinetic_energy": "O 91%", "motion": "stretches Te–O"}, {"frequency_cm-1": 627, "symmetry": "Au (∥ b)", "relative_intensity": 0, "raman_active": false, "kinetic_energy": "O 87%", "motion": "stretches Te–O"}, {"frequency_cm-1": 656, "symmetry": "Bu (⊥ b)", "relative_intensity": 66, "raman_active": false, "kinetic_energy": "O 89%", "motion": "stretches Te–O"}, {"frequency_cm-1": 675, "symmetry": "Ag", "relative_intensity": null, "raman_active": true, "kinetic_energy": "O 99%", "motion": "stretches Te–O"}, {"frequency_cm-1": 684, "symmetry": "Au (∥ b)", "relative_intensity": 46, "raman_active": false, "kinetic_energy": "O 97%", "motion": "stretches Te–O"}, {"frequency_cm-1": 749, "symmetry": "Ag", "relative_intensity": null, "raman_active": true, "kinetic_energy": "O 91%", "motion": "stretches Te–O"}, {"frequency_cm-1": 753, "symmetry": "Bu (⊥ b)", "relative_intensity": 14, "raman_active": false, "kinetic_energy": "O 90%", "motion": "stretches Te–O"}, {"frequency_cm-1": 760, "symmetry": "Bg", "relative_intensity": null, "raman_active": true, "kinetic_energy": "O 99%", "motion": "stretches Te–O"}]}, "ground_state": {"method": "r²SCAN", "program": "dft", "energy_above_hull_meV_per_atom": 0, "magnetic_order": "none"}, "notes_on_the_results": {"notes": ["The second strongest line, at 236 cm⁻¹, is 95% as strong as the strongest, so a small error could make them change places.", "The Born charges, as means over directions and each element's atoms, are 1.37 for Ag, 5.14 for Te and −2.17 for O. A line's dipole needn't follow from the mean Born charges, since their principal values run from 0.75 to 1.84 for Ag, from 2.70 to 6.62 for Te and from −4.18 to −1.26 for O.", "The lowest vibration at Γ, at 16 cm⁻¹, is too near zero to tell whether the crystal would distort."]}, "run_times": {"this_property": ["r²SCAN DFPT Γ-point phonons, permittivity and Born charges with their ground state (20 atoms, 60 k-points, further k-points of its own for the field's response): 1.9 min on 16 vCPUs (AMD EPYC).", "r²SCAN DFPT Γ-point phonons with their ground state (20 atoms, 224 k-points): 2.6 min on 16 vCPUs (AMD EPYC).", "Together these used 71 vCPU-minutes."]}}